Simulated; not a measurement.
{"formula": "C5H7N11O6", "space_group": "P-1", "property": "orbital make-up of the electronic states", "method": {"name": "r²SCAN+rVV10, with Löwdin's projections of the states", "program": "our DFT code", "known_error": "In our tests on 61 crystals, our DFT code and VASP agreed within 0.05 eV on a centre and 1 point on a share nine times in ten, but another choice of orbitals often changes a share by 10 to 60% of itself, and typically moves a centre by 0.1 eV, or by 0.3 for an early metal's d and 0.7 for a metal's p."}, "notes": ["Our DFT code projects the states on free atoms' orbitals, made orthogonal by Löwdin's method, and our own script averages over energy, so counts and shares are approximate.", "A shell's centre is the mean energy of the middle 80% of its filled states, over all its element's atoms, and its marks are the means around their 10% and 90% points. Its count includes its share of the bonds, so a formally empty shell has one too.", "Energies are from the valence-band top, and states are counted down to −12 eV. A shell may have gaps between its marks, so its centre is a mean and needn't be a level. Weight in a distant band can pull a mark far out, and the centre too.", "The shares of the highest filled and the lowest empty state are means over any states that are degenerate with them. Those within 0.3 eV can differ, since a flatter band nearby can outweigh that state.", "The rest of the states lies in shells that aren't named, such as most elements' outer s, or in no orbital, as between the atoms."], "caution": "Some of these results are doubtful; see the notes after them.", "values": {"filled_shells": {"C 2p": {"electrons_per_atom": 2.3, "centre_eV": -5.45, "lower_mark_eV": -9.7, "upper_mark_eV": -1.4}, "H 1s": {"electrons_per_atom": 0.5, "centre_eV": -7.6, "lower_mark_eV": -10.4, "upper_mark_eV": -4.6}, "O 2p": {"electrons_per_atom": 4.4, "centre_eV": -3.64, "lower_mark_eV": -8.6, "upper_mark_eV": -1.1}, "N 2p": {"electrons_per_atom": 2.9, "centre_eV": -5.5, "lower_mark_eV": -9.5, "upper_mark_eV": -1.1}}, "shares_within_0.3_eV_of_the_valence_band_top_percent": {"N 2p": 78, "C 2p": 16, "O 2p": 3, "H 1s": 1, "the rest": 2}, "shares_within_0.3_eV_of_the_conduction_band_bottom_percent": {"O 2p": 45, "N 2p": 44, "C 2p": 8, "the rest": 3}, "shares_of_the_highest_filled_state_percent": {"N 2p": 80, "C 2p": 16, "O 2p": 2, "H 1s": 1, "the rest": 2}, "shares_of_the_lowest_empty_state_percent": {"O 2p": 47, "N 2p": 41, "C 2p": 9, "the rest": 3}}, "structure": {"cell": {"a": 6.704, "b": 7.138, "c": 11.8, "alpha": 92.89, "beta": 102.14, "gamma": 88.89}, "sites": [["C", "2i", 0.1595, 0.1488, 0.1087], ["C", "2i", 0.2356, 0.9705, 0.476], ["C", "2i", 0.2635, 0.8899, 0.3686], ["C", "2i", 0.2685, 0.9853, 0.2636], ["C", "2i", 0.2739, 0.6998, 0.3873], ["H", "2i", 0.108, 0.3075, 0.9691], ["H", "2i", 0.1093, 0.7468, 0.977], ["H", "2i", 0.1297, 0.8744, 0.7221], ["H", "2i", 0.1539, 0.0744, 0.8006], ["H", "2i", 0.2533, 0.5622, 0.5401], ["H", "2i", 0.2939, 0.581, 0.3306], ["H", "2i", 0.4578, 0.1645, 0.0784], ["O", "2i", 0.0699, 0.4925, 0.778], ["O", "2i", 0.1972, 0.2118, 0.6048], ["O", "2i", 0.2483, 0.277, 0.4356], ["O", "2i", 0.3325, 0.561, 0.1374], ["O", "2i", 0.353, 0.5586, 0.7282], ["O", "2i", 0.3904, 0.7432, 0.0075], ["N", "2i", 0.0416, 0.2337, 0.0222], ["N", "2i", 0.0963, 0.0655, 0.1957], ["N", "2i", 0.1083, 0.9388, 0.7979], ["N", "2i", 0.2254, 0.1655, 0.5083], ["N", "2i", 0.2275, 0.8444, 0.5535], ["N", "2i", 0.2513, 0.6826, 0.4974], ["N", "2i", 0.2562, 0.4803, 0.7887], ["N", "2i", 0.3602, 0.1184, 0.1272], ["N", "2i", 0.3412, 0.3631, 0.8774], ["N", "2i", 0.4296, 0.0161, 0.2227], ["N", "2i", 0.4529, 0.6422, 0.0929]], "relaxed_in": "r²SCAN+rVV10", "starting_structure": "a measured one from the Crystallography Open Database"}, "ground_state": {"method": "r²SCAN+rVV10", "program": "our DFT code", "energy_above_hull_meV_per_atom": 560, "magnetic_order": "none"}, "notes_on_the_results": {"notes": ["What a shell has below the lowest energy that is counted, as in the 2s bands of N, O and F, is left out, so its count can be short. That limit may run through a band here, so the marks and centres of H 1s may depend on it.", "The remaining notes are on the crystal's structure and ground state.", "In our tests on crystals of molecules, so narrow a gap in r²SCAN+rVV10 was typically 25 to 40% narrower than HSE06's, which may itself be too narrow."]}, "run_times": {"this_property": ["Our DFT code, r²SCAN+rVV10 single point with density of states (58 atoms, 48 k-points, 360-point k-mesh for the density of states): 3.6 min on 16 vCPUs (Intel Xeon)."]}}